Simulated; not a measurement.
{"material": "amorphous Ge₂₃Te₇₇", "family": "selector and phase-change alloys", "design": {"base": "Te", "second": "Ge", "second_percent": 23, "third": null, "third_percent": 0, "fourth": null, "fourth_percent": 0}, "nominal_atomic_percent": {"Ge": 23.0, "Te": 77.0}, "method": "One cell of this glass, which learned potentials quenched from the melt and DFT then relaxed. One cell's values scatter about the glass's. The melts were cooled under a load, which was chosen to bring six trial glasses near their measured densities. So fast a quench leaves more disorder than a real glass has, and the composition may really crystallise or unmix. VASP then calculated the cells in r²SCAN+rVV10 at one k-point, without spin. A cell counts as relaxed if no force is over 0.15 eV/Å. A learned potential proposes how the ions follow a strain or a field, and directions in which it slides are pinned. That can leave one cell's modulus a fifth too high. The moduli are Voigt's averages, an upper bound. Neighbours are counted within 0.4 Å of the sum of their covalent radii but not across four-membered rings, and their means are over the atoms. The mean bond length averages each kind of bond's median. The formation energy is from the elements' crystals and molecules, whose runs had their own cutoff and k-meshes, with no correction. The electrons' responses are plain r²SCAN's. The spectrum is of independent electrons on a finer mesh, with the empty bands raised by HSE06's shift. Tauc's line is fitted where α is 100,000 to 400,000 per cm. The index is at 1550 nm, from that spectrum alone. The index leaves out the defects' absorption, below the Tauc gap or under 0.25 eV in r²SCAN. A nearly gapless cell's index can be a fifth from the others'.", "check_against_measurements": {"summary": "Against measurements on chalcogenide films and glasses, this method's mean error, and its root-mean-square error in a change, were: density 3% low and 4% (32 cases, and 1 with no value); Young's modulus 14% low and 20% (32 cases); index 7% high and 11% (18 cases); dielectric constant κ 4% high and 24% (8 cases, and 2 with no value); Tauc gap 22% low and 29% (27 cases). Over amorphous materials of all sorts, they were 1% high and 2% for 50 bond lengths, and 1% high and 13% for 53 coordination numbers. Between like materials the Tauc gap did no better than predicting no change. There were too few cases to judge dielectric constant κ. No formation energy or thermal conductivity was compared.", "properties": {"density": {"bar": "met", "least_change_taken_as_resolved": "10%"}, "Young's modulus": {"bar": "missed, with an error in a change of 20%, against a bar of 13% and 44% for predicting no change", "least_change_taken_as_resolved": "22%"}, "refractive index": {"bar": "missed, with an error in a change of 11%, against a bar of 3.5% and 22% for predicting no change", "least_change_taken_as_resolved": "13%"}, "mean bond length": {"bar": "missed, with an error in a change of 2.7% among films, against a bar of 2% and 22% for predicting no change", "least_change_taken_as_resolved": "4%"}, "mean coordination number": {"bar": "missed, with an error in a change of 13% (15% among films), against a bar of 10% and 69% for predicting no change", "least_change_taken_as_resolved": "17%"}}, "failed": {"Tauc gap, between like materials": "an error in a change of 29%, against a bar of 9% and 24% for predicting no change"}}, "atoms_in_the_cell": {"Ge": 23, "Te": 77}, "density_g_per_cm3": 5.512, "youngs_modulus_gpa": 20.722, "mean_coordination": 2.6, "mean_bond_length_angstrom": 2.718, "formation_energy_ev_per_atom": 0.076, "bulk_modulus_gpa": 16.864, "shear_modulus_gpa": 8.0, "failures": [], "structure_from_the_learned_potential": {"cubic_cell_side_angstrom": 15.028, "positions_angstrom": {"Ge": [[7.277, 4.593, 5.053], [4.285, 10.832, 10.416], [4.626, 10.252, 4.181], [12.837, 13.887, 9.957], [1.952, 12.447, 2.736], [4.781, 11.771, 13.391], [1.23, 4.291, 13.646], [10.62, 9.222, 5.213], [8.295, 0.552, 5.678], [1.588, 10.4, 7.114], [7.886, 2.116, 1.433], [12.885, 10.658, 8.047], [6.501, 2.364, 12.529], [14.122, 14.324, 4.108], [13.436, 1.692, 7.266], [14.169, 8.174, 0.238], [8.139, 10.299, 10.18], [0.336, 4.506, 11.312], [3.104, 6.683, 8.643], [5.43, 7.661, 11.686], [5.815, 3.62, 1.352], [14.379, 7.657, 9.355], [6.001, 1.835, 8.622]], "Te": [[10.885, 9.701, 1.282], [2.829, 12.889, 11.952], [0.99, 5.039, 8.818], [4.282, 11.907, 7.857], [6.863, 13.034, 8.21], [10.492, 1.394, 4.517], [5.048, 12.451, 0.966], [13.212, 5.966, 11.616], [0.691, 7.829, 13.208], [3.448, 3.163, 2.415], [9.231, 8.894, 12.211], [13.916, 13.484, 12.34], [8.872, 2.9, 11.537], [13.73, 3.538, 3.773], [9.252, 3.886, 14.763], [4.689, 5.192, 6.372], [11.565, 4.918, 9.603], [6.447, 1.944, 4.519], [12.908, 2.002, 13.664], [4.027, 9.263, 13.23], [10.16, 14.465, 12.213], [10.651, 11.308, 6.839], [9.319, 5.797, 11.283], [1.884, 9.023, 9.568], [8.542, 1.053, 8.274], [2.566, 8.915, 5.056], [14.345, 12.874, 8.045], [3.94, 5.629, 10.978], [10.37, 12.937, 9.905], [12.6, 9.429, 3.511], [5.317, 4.335, 13.848], [11.077, 7.264, 6.867], [4.172, 12.856, 4.1], [12.818, 6.201, 3.443], [7.066, 0.56, 14.367], [11.732, 7.508, 14.756], [8.98, 6.037, 1.75], [4.475, 0.862, 6.663], [0.175, 1.868, 11.371], [6.357, 4.462, 8.896], [10.864, 12.668, 3.052], [1.461, 14.662, 1.427], [14.235, 8.914, 6.63], [8.466, 9.359, 3.681], [6.191, 5.973, 2.528], [12.823, 14.241, 1.775], [6.633, 9.729, 5.786], [8.361, 6.866, 6.981], [6.108, 8.633, 9.41], [1.969, 10.461, 0.992], [8.795, 4.043, 7.46], [10.959, 12.435, 13.925], [5.271, 9.531, 1.777], [0.399, 11.283, 11.526], [1.199, 0.895, 4.256], [0.205, 6.632, 2.104], [2.559, 6.293, 14.63], [11.01, 1.898, 0.726], [0.996, 1.649, 7.109], [12.403, 1.474, 9.653], [8.425, 13.43, 2.056], [4.343, 0.225, 0.456], [12.201, 14.687, 6.032], [12.767, 9.752, 10.476], [8.455, 11.722, 14.848], [2.24, 1.939, 13.333], [7.661, 13.018, 5.505], [14.245, 10.748, 0.64], [0.075, 11.944, 4.488], [2.633, 14.279, 8.138], [6.588, 12.206, 11.476], [3.351, 5.586, 3.844], [9.804, 4.381, 3.83], [7.406, 6.961, 13.296], [4.911, 1.11, 10.85], [12.787, 4.022, 6.379], [14.116, 4.113, 0.14]]}}, "structure_relaxed_by_dft": {"cubic_cell_side_angstrom": 15.13, "positions_angstrom": {"Ge": [[7.193, 4.678, 4.929], [4.328, 10.879, 10.492], [4.463, 10.318, 4.383], [12.942, 14.036, 10.162], [1.881, 12.315, 2.78], [4.769, 11.755, 13.496], [1.194, 4.311, 13.767], [10.768, 9.495, 5.133], [8.261, 0.416, 5.681], [1.553, 10.426, 7.358], [8.159, 2.262, 2.034], [12.903, 10.687, 8.391], [6.651, 2.379, 12.562], [14.124, 14.168, 4.073], [13.543, 1.552, 7.316], [14.249, 8.024, 0.107], [8.2, 10.523, 10.364], [0.232, 4.369, 11.409], [3.128, 6.822, 8.775], [5.543, 7.666, 11.774], [6.141, 3.799, 1.463], [14.422, 7.826, 9.76], [5.948, 2.048, 8.707]], "Te": [[10.851, 9.643, 1.043], [2.908, 12.972, 12.029], [0.825, 5.305, 8.996], [4.319, 12.237, 8.077], [6.95, 13.088, 8.426], [10.504, 1.093, 4.504], [5.093, 12.538, 0.874], [12.785, 4.751, 11.681], [0.639, 7.703, 13.126], [3.719, 3.046, 2.314], [9.252, 9.076, 12.456], [14.018, 13.616, 12.537], [8.994, 3.154, 11.608], [13.818, 3.738, 4.049], [9.673, 3.829, 14.221], [4.716, 5.149, 6.318], [12.049, 6.254, 9.402], [6.487, 1.683, 4.23], [13.354, 1.834, 13.796], [4.021, 9.242, 13.283], [10.391, 14.864, 12.494], [10.553, 11.039, 7.311], [9.693, 6.668, 11.062], [2.106, 9.236, 9.786], [8.456, 1.19, 8.221], [2.522, 8.859, 5.329], [14.358, 12.953, 8.205], [4.053, 5.625, 11.034], [10.435, 13.31, 10.101], [12.743, 9.874, 3.178], [5.573, 4.399, 14.024], [10.89, 7.018, 6.032], [3.917, 12.869, 4.33], [13.153, 6.473, 3.586], [7.292, 0.399, 14.113], [11.773, 7.291, 14.959], [8.863, 6.443, 1.782], [4.471, 1.073, 6.718], [0.633, 1.707, 11.463], [6.531, 4.637, 8.988], [10.8, 12.463, 3.088], [1.32, 14.461, 1.392], [14.336, 8.843, 7.135], [8.446, 9.767, 3.88], [6.173, 6.227, 2.524], [12.841, 13.886, 1.793], [6.497, 9.814, 5.947], [8.149, 6.867, 6.489], [6.294, 8.717, 9.546], [2.04, 10.145, 1.26], [8.799, 4.067, 7.334], [10.922, 12.611, 14.089], [5.023, 9.599, 1.952], [0.393, 11.432, 11.66], [1.029, 0.72, 3.915], [0.35, 6.642, 2.002], [2.572, 6.362, 14.598], [10.938, 1.58, 0.112], [0.938, 1.855, 6.908], [12.86, 1.541, 9.829], [8.722, 14.073, 2.215], [4.745, 0.16, 0.062], [12.295, 14.567, 6.076], [12.832, 10.058, 10.903], [8.326, 12.372, 0.001], [2.488, 2.064, 13.577], [7.709, 12.977, 5.745], [14.359, 10.608, 0.588], [0.026, 11.805, 4.634], [2.464, 14.729, 8.014], [6.765, 12.311, 11.837], [3.241, 5.308, 3.883], [9.718, 4.196, 3.195], [7.47, 6.791, 13.374], [4.864, 1.329, 10.913], [12.535, 3.796, 6.53], [14.294, 4.057, 0.284]]}}, "run_times": ["melt and quench on a learned NEP in LAMMPS, and an anneal on PET-MAD-S 1.6, 6 runs (100 atoms): 616 to 1,062 s each on 4 vCPUs (AMD EPYC, Intel Xeon).", "r²SCAN+rVV10 relaxation in VASP, 6 runs (100 atoms): 831 to 1,901 s each on 16 vCPUs (AMD EPYC, Intel Xeon).", "r²SCAN response to a field in VASP (100 atoms): 5,126 s on 16 vCPUs (AMD EPYC).", "r²SCAN+rVV10 force constants in VASP (100 atoms): 634 s on 16 vCPUs (Intel Xeon).", "r²SCAN+rVV10 elastic constants in VASP, 6 runs (100 atoms): 639 to 2,235 s each on 16 vCPUs (AMD EPYC, Intel Xeon).", "HSE06 levels in VASP, 4 runs (100 atoms): 131 to 230 s each on 16 vCPUs (AMD EPYC, Intel Xeon).", "r²SCAN optical spectrum in VASP, 4 runs (100 atoms): 498 to 763 s each on 16 vCPUs (AMD EPYC, Intel Xeon).", "r²SCAN response to a field in VASP, with no result, 3 runs: 98 to 4,733 s each on 16 vCPUs (AMD EPYC, Intel Xeon)."]}